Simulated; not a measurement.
{"formula": "Zr3Ru5Si2", "space_group": "P4/mbm", "property": "orbital make-up of the electronic states", "method": {"name": "r²SCAN, with Löwdin's projections of the states", "program": "our DFT code", "known_error": "In our tests on 61 crystals, our DFT code and VASP agreed within 0.05 eV on a centre and 1 point on a share nine times in ten, but another choice of orbitals often changes a share by 10 to 60% of itself, and typically moves a centre by 0.1 eV, or by 0.3 for an early metal's d and 0.7 for a metal's p."}, "notes": ["Our DFT code projects the states on free atoms' orbitals, made orthogonal by Löwdin's method, and our own script averages over energy, so counts and shares are approximate.", "A shell's centre is the mean energy of the middle 80% of its filled states, over all its element's atoms, and its marks are the means around their 10% and 90% points. Its count includes its share of the bonds, so a formally empty shell has one too.", "Energies are from the Fermi level, and states are counted down to −12 eV, or −17 for Zr 4d and Si 3p. A shell may have gaps between its marks, so its centre is a mean and needn't be a level. Weight in a distant band can pull a mark far out, and the centre too.", "Densities of states are of both spins, and are converged to about 5%, except beside narrow peaks and in dips. Those at the Fermi level are averaged over about 0.1 eV, so beside a steep edge they take in its tail.", "The rest of the states lies in shells that aren't named, such as most elements' outer s, or in no orbital, as between the atoms. Most metals' empty p shells aren't projected on, so their neighbours' counts and shares take in part of that weight."], "structure": {"cell": {"a": 9.818, "c": 3.276}, "sites": [["Zr", "2a", 0, 0, 0], ["Zr", "4g", 0.1733, 0.6733, 0], ["Ru", "2c", 0, 0.5, 0.5], ["Ru", "8j", 0.07, 0.2131, 0.5], ["Si", "4g", 0.3748, 0.8748, 0]], "relaxed_in": "r²SCAN", "starting_structure": "a calculated one from the Alexandria database"}, "values": {"filled_shells": {"Zr 4d": {"electrons_per_atom": 2.8, "centre_eV": -2.58, "lower_mark_eV": -4.9, "upper_mark_eV": -0.9}, "Ru 4d": {"electrons_per_atom": 7.4, "centre_eV": -2.74, "lower_mark_eV": -5.1, "upper_mark_eV": -1.1}, "Si 3p": {"electrons_per_atom": 2.7, "centre_eV": -4.58, "lower_mark_eV": -6.2, "upper_mark_eV": -1.6}}, "states_at_the_fermi_level_per_eV_per_atom": 0.19, "mean_states_per_eV_per_atom_in_ranges_from_the_fermi_level": {"−1.5 to 0 eV": 0.71, "−0.3 to 0 eV": 0.25, "0 to 0.3 eV": 0.22, "0 to 1.5 eV": 0.63}, "shares_at_the_fermi_level_percent": {"Ru 4d": 58, "Zr 4d": 18, "Si 3p": 9, "the rest": 16}, "states_at_the_fermi_level_per_eV_per_atom_of_its_element": {"Zr 4d": 0.11, "Ru 4d": 0.22, "Si 3p": 0.08}}, "ground_state": {"method": "r²SCAN", "program": "our DFT code", "energy_above_hull_meV_per_atom": 0, "magnetic_order": "none"}, "notes_on_the_results": {"notes": ["Within 1.5 eV of the Fermi level the density of states, per eV and atom and averaged over about 0.1 eV, is highest (1.28) at +1.35 eV. Within 1.5 eV of the Fermi level it is lowest (0.17) at +0.05 eV."]}, "run_times": {"this_property": ["Our DFT code, r²SCAN single point with density of states (20 atoms, 176 k-points, 980-point k-mesh for the density of states): 35 s on 16 vCPUs (AMD EPYC)."]}}